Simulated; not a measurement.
{"defect": "interstitial H", "place": "5.0 Å into the amorphous Si₃N₄ from interface 1, the Ga face, (0001), of GaN under Si₃N₄", "stack": "Si₃N₄ on the polar faces of GaN", "series": ["interstitial H in a stack of Si₃N₄ on the polar faces of GaN, by its depth at interface 1, the Ga face, (0001), of GaN under Si₃N₄"], "model": "The clean cell has 292 atoms and is 11.5 × 11.5 Å in the plane. It repeats 12 Å of GaN and 11 Å of amorphous Si₃N₄, with no vacuum. In the plane the GaN has r²SCAN's lattice constant (a = 3.184 Å). The film is one small network of about 3.0 g/cm³, which stands in for the glass. 10% of its atoms are H, which its band edges and permittivity leave out. Interface 1 has 13 Ga–N bonds to the film. Interface 2 has seven N–Si bonds to the film, with three threefold N atoms left unbonded to it. Both faces' bonding was chosen by counting electrons, to fill every bond and to offset the crystal's polarisation. In r²SCAN the highest filled level, which lies mostly on N in the film, is 0.4 eV over the channel's valence edge. The cell has one twofold N atom, five fourfold N atoms and one fivefold Si atom. The cell is one of 48 networks that were annealed by switching bonds under a model of springs, with 21 H atoms on chosen sorts of site. The learned potential PET-MAD relaxed the lowest, and r²SCAN chose among eight for a low energy, a clean gap, a small field in the channel and a usual density. The cell was aged until 47 anneals and pushes with PET-MAD proposed nothing that r²SCAN put 0.01 eV lower. r²SCAN then relaxed its atoms and its period. A real interface has many local structures, and this is only one.", "method": "Plane-wave PAW DFT in our DFT code, with waves that fade out about a cutoff of 510 eV and end at 561, the one k-point (¼, ¼, ¼) and 0.01 eV of Gaussian smearing. The meta-GGA r²SCAN and the screened hybrid HSE06 each relaxed all the atoms, at a fixed lattice. The learned potential PET-MAD, which knows no charge, relaxed 70 starts near this site and proposed 19 forms. Rough neutral single points, and then the relaxed states' orbitals, suggested which charges could be stable with the Fermi level between about 0.0 and 4.8 eV on HSE06's scale below. No charge past ±4 was tried, nor past ±2 in a cell that differs from the clean one only by an O atom or an added H. r²SCAN relaxed the likeliest forms, and some that were built by rule, with the charge +1, 0 or −1. In each charge that it held, it also relaxed any new form among the lowest two that another learned potential found from those forms and 32 or more distortions. That search had two rounds, whose starts and forms are counted together, repeats included. The second had more and other distortions, and handed up to twice as many forms to r²SCAN. HSE06 relaxed the lowest of them and further starts, with the charge +1, 0 or −1. Each charge's lowest state was then solved again, in every functional, with a free spin and a search for lower electronic states. A charge counts only if it stays at the defect. Its periodic images are removed by this study's own solution of Komsa and Pasquarello's model, with a Gaussian charge and a fitted dipole between layers of calculated permittivity, lined up at the far atoms. As a check, HSE06 relaxed each state again in a cell of twice the area, without that search. A layer's band edges are calculated apart, in the same functional on a k-mesh, and lined up by the potential at its inner atoms. They are the bulk material's, and lack a thin layer's confinement, though a monolayer's are those of the lone sheet. A crystal's have r²SCAN's shift from spin–orbit coupling, which nothing else has, and a glass's lie in the tails of its bands. No energy has vibrations or temperature.", "known_errors": "Against 10 measured levels of dangling bonds at Si and SiC under SiO₂, HSE06 was 0.58 eV off on average (28% of the gap). That failed our check, as it did no better between like cases than predicting no change. On Si its +1/0 levels were on average 0.31 eV too low (28%), and its 0/−1 levels 0.13 eV too high (12%). On SiC those of a C adatom over a second-layer C, which may not be the measured centre, were 2.01 eV too high (62%). On the hollow site, which was tried afterwards, its +1/0 level was 0.43 eV too low (13%), and its 0/−1 level 0.92 eV too high (28%). Against 46 measured levels of main-group defects in bulk crystals, placed in the middle of such stacks' channels, HSE06 gave a value for 43, and was 0.13 eV off on average (7% of the gap). That missed our marks, but beat predicting no change between like cases. Against 24 measured levels of transition metals placed likewise, HSE06 was 0.18 eV off on average (13% of the gap). That passed our check. Against 9 measured levels in insulators, which are less surely assigned, HSE06 gave a value for 7, and was 0.54 eV off on average (8% of the insulator's calculated gap), mostly too low. That missed our marks, but beat predicting no change between like cases. Against 36 measured valence offsets at insulators, HSE06 was 0.73 eV off on average (36% of their size), mostly too low. That missed our marks, but beat predicting no change between like cases. HSE06's isotropic hyperfine couplings were a median of 22% from 9 measured ones. That missed our marks, but beat predicting no change between like cases. This stack's HSE06 barrier for holes from amorphous Si₃N₄ into GaN, at its (0001) face, is 0.10 eV (23%) over the median of 4 laboratories' measurements, which span 1.6 eV. This stack's HSE06 barrier for holes from GaN into amorphous Si₃N₄, at its (000-1) face, is 0.51 eV (11% of the latter layer's calculated gap) under the median of 2 laboratories' measurements. At the nitride's K centre (a dangling bond on Si with three N behind it), HSE06 had the neutral's spin on that Si, as measured, at 6 of 6 sites, and the measured negative U at 2 of 6 sites (with no value at 1). The mean of its two levels was 1.22 eV too low (27% of the gap). This is no independent check. A 4×4 k-mesh moved r²SCAN's formation energies of seven defects by up to 0.03 eV (about 1%) in a stack on Si that is 12 Å wide, and a Si vacancy's by 0.18 eV (about 5%) in one of 11 Å. The search for forms had one round unless the method says two, and it can miss a lower one, above all in a glass. After one round, a harder search put some charge over 0.1 eV lower in r²SCAN in 18 of 70 random defects, by 0.55 eV on average (19% of those formation energies) and up to 1.3. After two, a third round did so in 8 of 50 others, by 0.47 eV on average (23% of those formation energies) and up to 1.0. A state with fewer than two unpaired electrons had our DFT code's light search for lower electronic states, and its standard one lowered none of 180 such states. In 139 defects, VASP's r²SCAN levels on the same structures differed by 0.02 eV on average (0.8% of the first layer's HSE06 gap).", "notes": ["The defect may have further levels in its own layer's wider gap, since a charge whose orbital lies in the bands of GaN can't be kept on it here.", "In charge +1 it lies 1.5 Å into the amorphous Si₃N₄ from interface 1, the Ga face, (0001), of GaN under Si₃N₄.", "In HSE06 the valence band of amorphous Si₃N₄ reaches into the gap of GaN, to 0.39 eV, so a level or a Fermi level under that lies in that band.", "At a level outside the gap of GaN, one of the two charges would in time give its carrier to those bands. It stays at the defect here, since this thin cell's gap is wider or its own atoms hold it."], "conventions": "Edges, levels and orbitals count from each functional's own valence edge of GaN, where that layer comes nearest to the defect. A formation energy has the Fermi level there, and exchanges atoms with H₂ molecules. Atoms keep their numbers in the clean stack. The near atoms' places count from the defect's centre, with z across the layers. Each is at its periodic image nearest that, so a bond may cross the cell's edge. An IAO charge is an atom's charge in our DFT code's intrinsic atomic orbitals. A distortion includes any shift of whole layers against each other, which so small a cell can exaggerate.", "band_edges_eV": {"HSE06": {"GaN": {"valence": 0.0, "conduction": 3.21}, "amorphous Si₃N₄": {"valence": 0.39, "conduction": 4.83}}, "HISS": {"GaN": {"valence": 0.0, "conduction": 4.06}, "amorphous Si₃N₄": {"valence": 0.31, "conduction": 5.58}}, "TASK": {"GaN": {"valence": 0.0, "conduction": 3.11}, "amorphous Si₃N₄": {"valence": 0.45, "conduction": 4.96}}, "r²SCAN": {"GaN": {"valence": 0.0, "conduction": 2.36}, "amorphous Si₃N₄": {"valence": 0.47, "conduction": 4.02}}, "G₀W₀ from HSE06, in the bulk crystal, on HSE06's scale, with no like correction to the defect's levels": {"known_error": "G₀W₀'s edges aren't shown to be better than the hybrids'. It has no vertex terms or vibrations, its gap of Si is 1.41 eV, or 26% over the 1.12 measured at room temperature, and a start from r²SCAN made seven crystals' gaps 6 to 15% narrower.", "GaN": {"valence": -0.8, "conduction": 3.11}}}, "lowest held charges as the Fermi level rises through the gap of GaN": {"HSE06": ["+1", "−1"], "HISS": ["+1", "−1"], "TASK": ["+1", "−1"], "r²SCAN": ["+1"]}, "charge_transition_levels": [{"charges": "+1/0", "eV": {"HSE06": 4.68, "HISS": 5.24, "TASK": 4.21, "r²SCAN": 3.92}, "against GaN": {"over the conduction edge": ["HSE06", "HISS", "TASK", "r²SCAN"]}, "in_HSE06": {"both_charges_can_be_the_lowest": false, "mass_weighted_distortion_angstrom_root_u": 6.1, "note": "The two charges differ in their bonds, so the distortion and any relaxation energy include that rebonding, which may have a barrier.", "from the edges of GaN, eV": {"over_valence": 4.68, "under_conduction": -1.47}, "from the edges of amorphous Si₃N₄, eV": {"over_valence": 4.3, "under_conduction": 0.15}, "eV in a cell of twice the area": 4.69}}, {"charges": "+1/−1", "eV": {"HSE06": 3.05, "HISS": 3.51, "TASK": 2.55, "r²SCAN": 2.44}, "against GaN": {"in the gap": ["HSE06", "HISS", "TASK"], "over the conduction edge": ["r²SCAN"]}, "in_HSE06": {"both_charges_can_be_the_lowest": true, "mass_weighted_distortion_angstrom_root_u": 5.4, "note": "The two charges differ in their bonds, so the distortion and any relaxation energy include that rebonding, which may have a barrier.", "from the edges of GaN, eV": {"over_valence": 3.05, "under_conduction": 0.16}, "from the edges of amorphous Si₃N₄, eV": {"over_valence": 2.66, "under_conduction": 1.78}, "eV in a cell of twice the area": 3.04}}, {"charges": "0/−1", "eV": {"HSE06": 1.41, "HISS": 1.77, "TASK": 0.88, "r²SCAN": 0.96}, "against GaN": {"in the gap": ["HSE06", "HISS", "TASK", "r²SCAN"]}, "in_HSE06": {"both_charges_can_be_the_lowest": false, "mass_weighted_distortion_angstrom_root_u": 2.9, "note": "The two charges differ in their bonds, so the distortion and any relaxation energy include that rebonding, which may have a barrier.", "from the edges of GaN, eV": {"over_valence": 1.41, "under_conduction": 1.8}, "from the edges of amorphous Si₃N₄, eV": {"over_valence": 1.03, "under_conduction": 3.42}, "at the fixed atoms of charge 0": {"vertical_level_eV": 2.75, "relaxation_energy_eV": 1.33}, "at the fixed atoms of charge −1": {"vertical_level_eV": 0.48, "relaxation_energy_eV": 0.94}, "eV in a cell of twice the area": 1.39}}], "U = E(q+1) + E(q−1) − 2E(q), in eV, by q": {"0": {"HSE06": -3.27, "HISS": -3.48, "TASK": -3.33, "r²SCAN": -2.97}}, "charge_states": [{"charge": "+1", "formation_energy_eV": {"HSE06": -2.63, "HISS": -3.1, "r²SCAN": -2.02}, "in_HSE06": {"net_spin_moment_mu_B": 0, "atoms": [{"atom": "H293", "bonds_angstrom": {"N253": 1.023}, "iao_charge": 0.31}], "new_bonds_angstrom": {"N253–H293": 1.02}, "largest_move_of_a_host_atom_angstrom": {"within 5 Å": 0.12, "beyond": 0.03}, "included_correction_for_periodic_images_eV": 0.12, "near_atoms_angstrom": {"Si228": [-0.85, -0.58, 1.41], "N270": [-1.81, 0.65, 0.7], "N282": [0.77, -0.27, 2.02], "N289": [-1.62, -0.76, -1.55], "N247": [-1.13, -2.17, 0.68], "Si202": [-1.18, -2.34, -1.03], "N277": [2.67, 0.83, 0.51], "Si226": [1.71, 1.21, 1.94], "N255": [2.09, -2.04, 0.46], "Si217": [-2.94, -0.07, -0.55], "Si197": [2.91, -0.75, -0.18], "N242": [2.47, -0.32, -1.81], "Si215": [-1.26, 0.26, -2.85], "H156": [1.1, 0.07, -2.98], "N280": [1.45, 2.36, -1.58], "Si194": [2.72, 1.32, -1.2], "H293": [2.01, -2.16, -3.48], "N253": [1.8, -3.1, -3.82]}}, "change of HSE06's formation energy in a cell of twice the area, eV": 0.01, "higher_forms_without_the_electronic_search": {"r²SCAN": [{"eV_higher": 0.23, "net_spin_moment_mu_B": 0, "new_bonds_angstrom": {"H156–N242": 1.04, "N253–H293": 1.02}, "broken_bonds_angstrom": {"N155–H156": 1.94}}, {"eV_higher": 0.66, "net_spin_moment_mu_B": 0, "new_bonds_angstrom": {"N242–H293": 1.02}}, {"eV_higher": 1.17, "net_spin_moment_mu_B": 0, "new_bonds_angstrom": {"N262–H293": 1.04}}]}}, {"charge": "0", "formation_energy_eV": {"HSE06": 2.05, "HISS": 2.14, "r²SCAN": 1.9}, "in_HSE06": {"net_spin_moment_mu_B": 1, "atoms": [{"atom": "H293", "bonds_angstrom": {"Si228": 1.51}, "iao_charge": -0.2}, {"atom": "N270", "bonds_angstrom": {"Si223": 1.841, "Si217": 1.851, "Si228": 1.859}, "bond_angles_degrees": [110.6, 113.6, 132.3], "iao_charge": -0.74, "iao_charge_in_the_clean_stack": -1.08}], "new_bonds_angstrom": {"Si223–N250": 2.04, "Si228–H293": 1.51}, "largest_move_of_a_host_atom_angstrom": {"within 5 Å": 0.78, "beyond": 0.28}, "hirshfeld_spins": {"N270": 0.62, "N268": 0.13}, "hyperfine_couplings_MHz": [{"atom": "H293", "isotope": "H-1", "isotropic": 125.0, "principal_values": [119.5, 124.6, 130.9]}, {"atom": "N270", "isotope": "N-14", "isotropic": 31.3, "principal_values": [-5.8, -5.3, 105.1]}, {"atom": "N268", "isotope": "N-14", "isotropic": 38.5, "principal_values": [31.2, 31.4, 52.8]}, {"atom": "Si223", "isotope": "Si-29", "isotropic": 42.2, "principal_values": [38.6, 43.5, 44.6]}], "localised_orbitals": [{"eV": 2.47, "spin": "down", "filling": 0.0, "share_on_the_near_atoms": 0.72, "largest_shares": {"N270": 0.56, "N268": 0.12}}], "included_correction_for_periodic_images_eV": 0.0, "near_atoms_angstrom": {"H293": [0.0, 0.0, 0.0], "Si228": [-0.69, -0.56, 1.22], "N270": [-2.06, 0.6, 0.75], "N282": [0.84, -0.3, 2.22], "N289": [-1.75, -0.78, -1.59], "N247": [-1.13, -2.21, 0.63], "Si202": [-1.21, -2.36, -1.06], "N277": [2.67, 0.85, 0.55], "Si226": [1.75, 1.18, 2.01], "N255": [2.08, -2.02, 0.5], "Si197": [2.87, -0.74, -0.16], "N242": [2.42, -0.3, -1.78], "Si217": [-3.07, -0.11, -0.62], "Si215": [-1.3, 0.24, -2.86], "H156": [1.06, 0.03, -2.97], "N280": [1.42, 2.37, -1.57], "Si194": [2.68, 1.33, -1.18], "Si223": [-2.91, 1.95, 1.67]}}, "change of HSE06's formation energy in a cell of twice the area, eV": 0.02}, {"charge": "−1", "formation_energy_eV": {"HSE06": 3.46, "HISS": 3.91, "r²SCAN": 2.86}, "in_HSE06": {"net_spin_moment_mu_B": 0, "atoms": [{"atom": "H293", "bonds_angstrom": {"Si228": 1.508}, "iao_charge": -0.26}], "new_bonds_angstrom": {"Si228–H293": 1.51}, "largest_move_of_a_host_atom_angstrom": {"within 5 Å": 0.31, "beyond": 0.11}, "included_correction_for_periodic_images_eV": 0.12, "near_atoms_angstrom": {"H293": [0.18, -0.35, -0.09], "Si228": [-0.67, -0.57, 1.13], "N270": [-1.88, 0.65, 0.65], "N282": [0.83, -0.29, 2.22], "N289": [-1.74, -0.81, -1.62], "N247": [-1.17, -2.26, 0.63], "N277": [2.67, 0.83, 0.55], "Si202": [-1.2, -2.37, -1.06], "Si226": [1.73, 1.18, 2.01], "Si197": [2.87, -0.76, -0.16], "N255": [2.1, -2.05, 0.51], "Si217": [-2.97, -0.07, -0.56], "N242": [2.44, -0.3, -1.78], "Si215": [-1.28, 0.23, -2.85], "H156": [1.08, 0.02, -2.97], "N280": [1.44, 2.36, -1.56], "Si194": [2.7, 1.32, -1.16]}}, "change of HSE06's formation energy in a cell of twice the area, eV": 0.0, "higher_forms_without_the_electronic_search": {"r²SCAN": [{"eV_higher": 0.78, "net_spin_moment_mu_B": 0, "new_bonds_angstrom": {"Si215–H293": 1.45}}, {"eV_higher": 1.04, "net_spin_moment_mu_B": 0, "new_bonds_angstrom": {"Si215–H293": 1.53}}, {"eV_higher": 1.09, "net_spin_moment_mu_B": 0, "new_bonds_angstrom": {"Si225–H293": 1.5}}, {"eV_higher": 1.86, "net_spin_moment_mu_B": 0, "new_bonds_angstrom": {"Si198–H293": 1.58, "Si208–H293": 1.76}}]}}], "agreement_of_the_functionals": {"formation_energies_of_one_sign": "3 of 3"}, "run_times": ["r²SCAN relaxation in our DFT code, 24 runs (292 to 293 atoms): 60 to 1,734 s each on 16 vCPUs (AMD EPYC, Intel Xeon, Intel Xeon 6975P-C).", "search of the defect's forms with the learned potential PET-MAD, 2 runs (293 atoms): 262 to 391 s each on 16 vCPUs (Intel Xeon).", "r²SCAN single point with a search for lower states in our DFT code, 4 runs (292 to 293 atoms): 124 to 420 s each on 16 vCPUs (AMD EPYC, AMD EPYC 9755, Intel Xeon 6975P-C).", "r²SCAN rough single points on the proposed forms in our DFT code, 6 runs (293 atoms): 27 to 260 s each on 16 vCPUs (AMD EPYC, Intel Xeon).", "relaxations with a learned potential, and not DFT, 6 runs (293 atoms): 8 to 17 s each on one shared H100.", "HSE06 relaxation in our DFT code, 3 runs (292 to 293 atoms): 291 to 609 s each on 16 vCPUs (AMD EPYC, Intel Xeon).", "HSE06 single point with a search for lower states in our DFT code, 4 runs (292 to 293 atoms): 599 to 984 s each on 32 vCPUs (AMD EPYC).", "HSE06 relaxation in our DFT code (293 atoms): 508 s on 32 vCPUs (AMD EPYC).", "HISS single point with a search for lower states in our DFT code, 3 runs (293 atoms): 52 to 55 s each on one H100.", "HISS single point with a search for lower states in our DFT code (292 atoms): 620 s on 32 vCPUs (AMD EPYC).", "TASK single point with a search for lower states in our DFT code, 3 runs (293 atoms): 13 to 16 s each on one H100.", "TASK single point with a search for lower states in our DFT code (292 atoms): 135 s on 16 vCPUs (AMD EPYC).", "HSE06 single point with a search for lower states in our DFT code, 2 runs (293 atoms): 39 to 107 s each on one H100.", "r²SCAN relaxation in our DFT code (292 atoms): 15 s on one H100.", "HSE06 relaxation in our DFT code, 4 runs (584 to 585 atoms): 42 to 94 s each on one H100."]}